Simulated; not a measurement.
{"formula": "LiH2PO4", "space_group": "Pna2_1", "property": "lattice thermal conductivity", "of": {"temperature_K": 600}, "method": {"name": "the phonons' Boltzmann equation with three-phonon, four-phonon and isotope scattering, and wave-like tunnelling between branches, on forces from r²SCAN", "program": "The DFT code, phono3py 4.13 and FourPhonon 1.3, with our own scripts for the force constants", "known_error": "In our tests near 300 K, some in PBEsol, crystals that were too anharmonic for this method or had imaginary modes came out at 0.3 to 4 times the measured value."}, "notes": ["An element's sites are numbered in the order in which the structure lists them.", "Wavevectors q are in the reciprocal axes of the conventional cell.", "The remaining notes are on the crystal's structure and ground state.", "The gap in r²SCAN is typically 20 to 30% too narrow, by our tests."], "caution": "Some of these results are doubtful; see the notes after them.", "structure": {"cell": {"a": 6.249, "b": 7.606, "c": 6.862}, "sites": [["Li", "4a", 0.0128, 0.2299, 0], ["H", "4a", -0.0217, 0.1055, 0.5627], ["H", "4a", 0.0452, 0.6415, 0.8859], ["P", "4a", 0.2022, 0.571, 0.1732], ["O", "4a", 0.0667, 0.4087, 0.1936], ["O", "4a", 0.0695, 0.004, 0.5994], ["O", "4a", 0.1154, 0.6951, 0.0057], ["O", "4a", 0.2293, 0.6854, 0.3495]], "relaxed_in": "r²SCAN", "starting_structure": "a measured one from the Crystallography Open Database"}, "values": {"conductivity_W_per_m_K": null}, "ground_state": {"method": "r²SCAN", "program": "dft", "energy_above_hull_meV_per_atom": 0, "magnetic_order": "none"}, "notes_on_the_results": {"notes": ["The conductivity isn't settled, since the calculation gives its phonons a mean width of 10.6% of their frequencies, which is too wide for the method, whose limit is 8%. That width may be the method's error, since the crystal has stiff bonds, with phonons up to 3285 cm⁻¹, and where such bonds swing, as in a molecular ion, this method can overstate four-phonon scattering. Without four-phonon scattering, whose calculated rates are unsure once they are so high, the mean width would be 3.4%. The fitted force constants give no imaginary phonon.", "The solution itself came to 1.73 W/(m K), as a mean over directions. That and the figures below may be far off, and count as no values. In our tests, crystals that were too anharmonic mostly came out at 0.4 to 0.9 times their measured conductivities, but CuI at 4 times. The force constants were fitted to the forces in 70 randomly displaced supercells, with Born charges found by perturbation theory with r²SCAN.", "By direction, the solution came to 1.52 W/(m K) along a, 1.93 along b and 1.73 along c.", "The heat capacity is 3.07 MJ/(m³ K). In displacements as large as classical thermal motion's, the cubic forces are 22% of the harmonic ones. The strongest bonds set that figure, which says little of a loosely held atom. Over all the modes, most of which carry little heat, the phonons' widths are on average 10.6% of their frequencies, and would be 3.4% without four-phonon scattering. Four-phonon collisions make 40% of the scattering of those that carry the heat.", "Half of the heat is carried by phonons below 45 cm⁻¹, and nine tenths below 198, in a spectrum that reaches 3285 and whose widest gap runs from 1351 to 2695. Half is carried by free paths of over 10 nm, in modes that hold 0.41% of the heat capacity. Half is carried by phonons that are faster than 2.8 km/s, and half by those that live longer than 3.6 ps. These medians follow whichever modes still carry the heat, so more scattering can raise them.", "By frequency, in steps of 50 cm⁻¹ from zero, the shares of the heat are 56, 25, 4, 6, 3, 0, 1 and 1%, with 5% above 400. By branch, counted from the lowest at each wavevector, the first 6 carry 33, 31, 13, 1, 1 and 1%, and the other 90 together 19%.", "These are the 8 modes with the largest shares of the heat on this mesh of 175 wavevectors, each with its number of equivalent wavevectors, its frequency, speed and lifetime, and their joint share: branch 2 at q = (0, 0, 1/5), ×2, 32 cm⁻¹, 3.1 km/s, 11 ps, 4.2%; branch 1 at q = (1/7, 1/5, 0), ×4, 30 cm⁻¹, 2.9 km/s, 8.7 ps, 4.1%; branch 2 at q = (1/7, 0, 1/5), ×4, 39 cm⁻¹, 3.1 km/s, 6.7 ps, 3.8%; branch 1 at q = (0, 1/5, 0), ×2, 29 cm⁻¹, 3.2 km/s, 11 ps, 3.7%; branch 2 at q = (0, 1/5, 0), ×2, 30 cm⁻¹, 3.3 km/s, 10 ps, 3.7%; branch 1 at q = (0, 1/5, 1/5), ×4, 40 cm⁻¹, 2.9 km/s, 7.0 ps, 3.5%; branch 1 at q = (1/7, 0, 1/5), ×4, 31 cm⁻¹, 2.5 km/s, 9.0 ps, 3.5%; branch 2 at q = (1/7, 1/5, 1/5), ×8, 45 cm⁻¹, 2.6 km/s, 4.7 ps, 3.4%. The modes nearest Γ also stand for the longer waves that the mesh misses, so their shares, and those of the lowest frequencies, depend on the mesh. The four-phonon rates are sampled at random, so the lifetime and share of a mode that is scattered mostly that way can be far off.", "It would be 41% higher without four-phonon scattering, the same with one isotope of each element, and the same by relaxation times. Tunnelling between modes gives 54% of it, or 0.93 W/(m K), which is left out of the shares of the heat above. Our own correction for the longest sound waves, which phono3py's mesh samples poorly, gives 10% of the conductivity. In grains of 100 nm, whose walls scatter every phonon, it is 1.61 W/(m K), or 93% as much. That includes 0.93 W/(m K) of tunnelling, which was calculated again with the walls' scattering added to the modes' widths. Of the heat in those grains, tunnelling aside, half is carried below 48 cm⁻¹ and nine tenths below 220, and the lowest three branches carry 75%. With tunnelling, the conductivity within such a grain is 1.43 W/(m K) along a, 1.79 along b and 1.62 along c. Tunnelling isn't calculated again for the mean values without four-phonon scattering and with one isotope of each element, but is held at 0.93 W/(m K).", "By the fitted force constants, the lowest optical mode at Γ is 78 cm⁻¹, with 70% of its kinetic energy on O (31% on O2 and 16% on O3) and 28% on P; and the lowest mode of the waves that double the cell, at q = (0, 1/2, 0), is 65 cm⁻¹, moving the atoms mostly along c, with 65% of its kinetic energy on O (19% on O4 and 17% on O3) and 29% on P. A mode can be low because its atoms are heavy, so these shares needn't show which atom is held most loosely.", "At 600 K its phonons are strongly damped. Heat then also shifts their frequencies, which is left out, and can change the value by a third or more. The widths and the four-phonon share may be too high, and the conductivity too low, since the crystal has stiff bonds, with phonons up to 3285 cm⁻¹, and where such bonds swing, as in a molecular ion, this method can overstate four-phonon scattering. Hydrogen's zero-point motion is large, and its effect on the force constants is left out. In our test, r²SCAN gave LiH 1.5 times its measured conductivity, and NaH 3 times a pressed pellet's.", "A separate calculation of its harmonic spectrum, by frozen waves, found no imaginary mode at its own wavevectors."]}, "run_times": {"this_property": ["Drawing of randomly displaced supercells: 4 s on 4 vCPUs (AMD EPYC).", "r²SCAN single point, 74 runs: from 6 s (96 atoms, 4 k-points) to 27 s (160 atoms, 2×2×2 k-mesh) on 16 vCPUs, summing to 13 min.", "r²SCAN DFPT permittivity and Born charges with their ground state (32 atoms, 36 k-points, further k-points of its own for the field's response): 12 s on 16 vCPUs (AMD EPYC).", "phono3py and FourPhonon, phonon Boltzmann transport with three-phonon scattering and randomly sampled four-phonon processes, after a fit of force constants to given forces (32 atoms, 175 three-phonon q-points): 9.7 min on 16 vCPUs (AMD EPYC).", "Together these used 6.1 vCPU-hours."]}}